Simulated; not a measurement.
{"formula": "Rb3KCu2Sb2", "space_group": "Pm", "property": "Bader charges", "method": {"name": "r²SCAN+rVV10, with Bader's analysis of the density", "program": "our DFT code", "known_error": "In our tests on over 100 crystals, our DFT code's and VASP's mean charges of an element differed by 0.01 e in the median, and by about 0.3 e at most, in perchlorates, where our DFT code's match a calculation with all the electrons."}, "notes": ["A Bader charge is not an oxidation state: in a salt it's usually smaller, and in an alloy it also counts how the atoms share the space.", "Our own script averages the atoms' charges, and gives any maximum of the density on a bond between two like atoms of a non-metal or metalloid to those atoms.", "The values leave out spin–orbit coupling.", "The remaining notes are on the crystal's structure and ground state.", "The gap in r²SCAN+rVV10 is typically 20 to 30% too narrow, by our tests."], "values": {"mean_charges_e": {"Rb": 0.72, "K": 0.75, "Cu": -0.26, "Sb": -1.19}, "mean_basin_volumes_Å3": {"Rb": 30.9, "K": 24.7, "Cu": 27.3, "Sb": 51.1}}, "structure": {"cell": {"a": 6.459, "b": 6.411, "c": 6.972, "beta": 108.09}, "sites": [["Rb", "1a", 0, 0, 0], ["Rb", "1a", 0.3469, 0, 0.6776], ["Rb", "1b", 0.0503, 0.5, 0.3326], ["K", "1b", 0.7116, 0.5, 0.6551], ["Cu", "2c", 0.5239, 0.246, 0.1709], ["Sb", "1a", 0.7591, 0, 0.4209], ["Sb", "1b", 0.3034, 0.5, 0.9189]], "relaxed_in": "r²SCAN+rVV10", "starting_structure": "a calculated one from the Open Quantum Materials Database"}, "ground_state": {"method": "r²SCAN+rVV10", "program": "our DFT code", "energy_above_hull_meV_per_atom": 43, "magnetic_order": "none"}, "run_times": {"this_property": ["Our DFT code, r²SCAN+rVV10 single point with Bader charges (8 atoms, 150 k-points): 77 s on 4 vCPUs (Intel Xeon)."]}}